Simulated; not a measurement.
{"material": "ZrNi on AlN(0001)", "family": "contacts to nitride semiconductors", "design": {"semiconductor": "AlN", "face": "(0001)", "contact": "ZrNi"}, "name": "ZrNi on AlN(0001)", "semiconductor": "AlN", "semiconductor_face": "(0001)", "contact": "ZrNi", "contact_structure": "relaxed from COD 2310219", "contact_space_group": "Cmcm", "spin": "none, so any magnetic order is left out", "terminating_element": null, "segregated_element": null, "method": "Periodic cells of alternating semiconductor and contact, each with two interfaces and its own orientation of the contact, which takes the strain. The learned potential PET-MAD chose each cell's endings and arrangement. Our DFT code then relaxed all but the semiconductor's middle in r²SCAN (PAW, 480 eV). A barrier joins r²SCAN's Fermi level to the bulk's HSE06 band edges through the electrostatic potential in that middle, with spin–orbit coupling in the valence edge. It is the named face's, and the interface energy is the mean of that face's and the opposite one's. The interface energy is against the bulk semiconductor and the strained contact, whose strain energy is the learned potential's, at the chemical potentials given, which are in the middle of any range that is left free, and against the pure element for any added atoms. That with no reservoir has each cell at the potentials that favour it least, of those that the two crystals allow. A relaxation has settled once its forces are under 0.12 eV/Å and the next step promises under 0.03 eV, or once they are under 0.35 eV/Å and two steps have gained under 0.03 eV.", "check_against_measurements": {"summary": "This method failed its comparison with measurements on such contacts. Against published electron barriers of 13 contacts on GaN and AlN, it was 1.16 eV off (root mean square), though studies of n-type and p-type layers differ by more than that among themselves. Within one study, the difference between two contacts was 1.00 eV off, which is worse than the 0.42 eV of predicting none. AlGaN₂, BN, most compounds and interface energies are unchecked. That comparison came before the search was made to favour stoichiometric faces, and a rerun of most of its cases was still worse than predicting none. The calculated gaps of GaN and AlN are 3.15 and 5.61 eV, against a measured 3.43 (Liu et al., MRS Proceedings) and 6.02 (Physical Review B 82, 075208, 2010). So these values are this method's, and aren't known to be a real contact's.", "properties": {}}, "notes": ["on this polar face the barrier is rough, as the potential's slope in the semiconductor's middle is followed in a straight line to the face", "every interface is clean and at 0 K; the search lets the outer 3 to 4 Å of each crystal mix, which for a reactive metal can take up most or all of the contact, as that may be only 11 Å thick", "the search is short and can miss the lowest arrangement, and the barriers have no image lowering or band bending", "the k-mesh is shifted to leave out the zone's centre, so states at a band's very edge aren't sampled; a negative barrier means that the Fermi level lies in the band, and its size is rough", "VASP supplied the band edges' small steps from the k-mesh to the true extrema, and the spin–orbit shift", "in choosing the cells, any more or less N than a stoichiometric face has was priced at whichever end of the semiconductor's range of chemical potentials favours it least", "the search could add or remove outer atoms, so the element that meets the contact needn't be the one that usually ends this face"], "electron_barrier_eV": 2.7, "hole_barrier_eV": 2.91, "hse06_band_gap_eV": 5.61, "interface_energy_J_per_m2": 1.85, "interface_energy_with_no_reservoir_J_per_m2": 1.92, "values_are": "means over the cells", "cells_without_a_result": 0, "barrier_standard_error_eV": 0.16, "barrier_standard_error_is": "from these cells' scatter", "chemical_potentials_against_the_elements_eV": {"Al": -1.63, "N": -1.63, "Zr": -0.46, "Ni": -0.46}, "cells": [{"contact_face": "(110)", "contact_strains_percent": [2.6, 2.0], "area_angstrom2": 66.8, "formula": "Al72N72Ni23Zr24", "electron_barrier_eV": 2.93, "hole_barrier_eV": 2.68, "interface_energy_J_per_m2": 1.81, "rough_electron_barrier_at_the_opposite_face_eV": 1.69, "k_mesh": [6, 2, 1], "largest_force_eV_per_angstrom": 0.059, "relaxation_settled": true, "thickest_mixed_layer_angstrom": 0.0, "contact_atoms": 47, "contact_atoms_over_3.6_angstrom_from_the_semiconductors": 30, "structure_from_the_learned_potential": {"lattice_angstrom": [[0.0, 5.38, 0.0], [-12.424, 0.0, 0.0], [4.808, 0.17, 34.707]], "species": ["Zr", "Zr", "Zr", "Ni", "Ni", "Ni", "Ni", "Ni", "Ni", "Zr", "Zr", "Zr", "Zr", "Zr", "Zr", "N", "N", "N", "N", "N", "N", "N", "N", "Al", "Al", "Al", "Al", "Al", "Al", "Al", "Al", "N", "N", "N", "N", "N", "N", "N", "N", "Al", "Al", "Al", "Al", "Al", "Al", "Al", "Al", "N", "N", "N", "N", "N", "N", "N", "N", "Al", "Al", "Al", "Al", "Al", "Al", "Al", "Al", "N", "N", "N", "N", "N", "N", "N", "N", "Al", "Al", "Al", "Al", "Al", "Al", "Al", "Al", "N", "N", "N", "N", "N", "N", "N", "N", "Al", "Al", "Al", "Al", "Al", "Al", "Al", "Al", "N", "N", "N", "N", "N", "N", "N", "N", "Al", "Al", "Al", "Al", "Al", "Al", "Al", "Al", "N", "N", "N", "N", "N", "N", "N", "N", "Al", "Al", "Al", "Al", "Al", "Al", "Al", "Al", "N", "N", "N", "N", "N", "N", "N", "N", "Al", "Al", "Al", "Al", "Al", "Al", "Al", "Al", "N", "N", "N", "N", "N", "N", "N", "N", "Al", "Al", "Al", "Al", "Al", "Al", "Al", "Al", "Ni", "Ni", "Ni", "Ni", "Ni", "Zr", "Zr", "Zr", "Zr", "Zr", "Zr", "Ni", "Ni", "Ni", "Ni", "Ni", "Ni", "Zr", "Zr", "Zr", "Zr", "Zr", "Zr", "Ni", "Ni", "Ni", "Ni", "Ni", "Ni", "Zr", "Zr", "Zr"], "cartesian_positions_angstrom": [[-4.647, 5.108, -14.886], [-8.85, 5.16, -14.833], [-0.463, 5.169, -14.833], [-4.653, 2.472, -14.124], [-0.487, 2.557, -13.975], [-8.82, 2.548, -13.978], [-6.673, 0.912, -13.707], [-2.637, 0.922, -13.695], [-10.868, 0.973, -13.48], [-10.862, 3.476, -12.579], [-2.798, 3.646, -12.526], [-6.518, 3.646, -12.533], [-0.853, 1.014, -12.009], [-8.446, 1.006, -12.009], [-4.658, 0.917, -12.021], [-6.206, 5.306, -10.416], [-3.115, 5.306, -10.415], [-1.541, 2.644, -10.389], [-7.775, 2.642, -10.392], [-4.659, 2.562, -10.396], [-10.871, 2.834, -10.326], [-9.3, 0.098, -10.191], [-0.019, 0.1, -10.188], [-4.66, 4.362, -9.732], [-1.54, 4.45, -9.693], [-7.78, 4.447, -9.695], [-3.061, 1.737, -9.688], [-6.254, 1.736, -9.687], [-10.872, 4.606, -9.63], [-9.379, 1.91, -9.576], [-12.362, 1.913, -9.572], [-4.659, 4.441, -7.846], [-3.099, 1.765, -7.82], [-1.563, 4.468, -7.811], [-6.218, 1.764, -7.82], [-7.755, 4.467, -7.812], [-10.871, 4.512, -7.755], [-9.327, 1.836, -7.735], [-12.415, 1.837, -7.733], [-3.116, 5.351, -7.187], [-6.203, 5.351, -7.187], [-4.66, 2.66, -7.188], [-9.306, 0.013, -7.167], [-0.012, 0.013, -7.166], [-7.75, 2.692, -7.15], [-1.569, 2.693, -7.15], [-10.871, 2.734, -7.106], [-9.308, 0.003, -5.286], [-10.871, 2.699, -5.249], [-6.205, 5.372, -5.304], [-7.753, 2.689, -5.28], [-3.114, 5.372, -5.304], [-4.659, 2.681, -5.307], [-0.01, 0.003, -5.285], [-1.566, 2.689, -5.28], [-10.871, 4.497, -4.664], [-0.006, 1.796, -4.664], [-7.76, 4.484, -4.668], [-9.313, 1.796, -4.664], [-4.659, 4.474, -4.674], [-6.207, 1.785, -4.671], [-1.558, 4.484, -4.668], [-3.112, 1.785, -4.671], [-10.871, 4.483, -2.781], [0.0, 1.793, -2.781], [-7.765, 4.483, -2.781], [-9.318, 1.793, -2.781], [-4.659, 4.483, -2.781], [-6.212, 1.793, -2.781], [-1.553, 4.483, -2.781], [-3.106, 1.793, -2.781], [-9.318, 0.0, -2.193], [-10.871, 2.69, -2.193], [-6.212, 5.38, -2.193], [-7.765, 2.69, -2.193], [-3.106, 5.38, -2.193], [-4.659, 2.69, -2.193], [0.0, 0.0, -2.193], [-1.553, 2.69, -2.193], [-9.318, 0.0, -0.294], [-10.871, 2.69, -0.294], [-6.212, 5.38, -0.294], [-7.765, 2.69, -0.294], [-3.106, 5.38, -0.294], [-4.659, 2.69, -0.294], [0.0, 0.0, -0.294], [-1.553, 2.69, -0.294], [-10.871, 4.483, 0.294], [0.0, 1.793, 0.294], [-7.765, 4.483, 0.294], [-9.318, 1.793, 0.294], [-4.659, 4.483, 0.294], [-6.212, 1.793, 0.294], [-1.553, 4.483, 0.294], [-3.106, 1.793, 0.294], [-10.871, 4.483, 2.193], [0.0, 1.793, 2.193], [-7.765, 4.483, 2.193], [-9.318, 1.793, 2.193], [-4.659, 4.483, 2.193], [-6.212, 1.793, 2.193], [-1.553, 4.483, 2.193], [-3.106, 1.793, 2.193], [-9.318, 0.0, 2.781], [-10.871, 2.69, 2.781], [-6.212, 5.38, 2.781], [-7.765, 2.69, 2.781], [-3.106, 5.38, 2.781], [-4.659, 2.69, 2.781], [0.0, 0.0, 2.781], [-1.553, 2.69, 2.781], [-9.319, -0.002, 4.682], [-10.874, 2.69, 4.689], [-6.206, 5.384, 4.675], [-7.762, 2.694, 4.686], [-3.104, 5.377, 4.695], [-4.659, 2.693, 4.69], [-0.004, -0.008, 4.696], [-1.556, 2.692, 4.696], [-10.866, 4.483, 5.264], [-0.003, 1.788, 5.253], [-7.756, 4.493, 5.254], [-9.314, 1.793, 5.251], [-4.666, 4.487, 5.267], [-6.212, 1.79, 5.263], [-1.558, 4.482, 5.28], [-3.111, 1.792, 5.262], [-7.746, 4.51, 7.155], [-9.312, 1.796, 7.153], [-0.007, 1.779, 7.165], [-6.212, 1.792, 7.172], [-3.112, 1.787, 7.178], [-4.67, 4.493, 7.183], [-10.86, 4.48, 7.191], [-1.557, 4.478, 7.233], [-7.762, 2.721, 7.705], [-10.872, 2.666, 7.711], [-1.556, 2.657, 7.736], [-4.669, 2.697, 7.732], [-9.289, 0.01, 7.737], [-12.406, 5.382, 7.744], [-3.138, 0.005, 7.758], [-6.212, 0.014, 7.793], [-7.779, 2.776, 9.586], [-10.884, 2.63, 9.615], [-4.672, 2.688, 9.629], [-1.556, 2.631, 9.673], [-9.282, 0.016, 9.663], [-12.392, 5.362, 9.7], [-3.148, -0.004, 9.714], [-6.194, 0.04, 9.759], [-1.58, 4.462, 10.099], [-10.78, 4.409, 10.164], [-9.276, 1.83, 10.216], [-6.275, 1.88, 10.257], [-3.176, 1.793, 10.275], [-4.688, 4.413, 10.372], [-7.753, 4.506, 10.394], [-12.398, 1.791, 10.384], [-12.391, 4.995, 11.823], [-1.828, 2.948, 11.944], [-10.186, 3.168, 12.322], [-7.996, 1.487, 12.294], [-6.01, 3.126, 12.426], [-2.115, 0.352, 12.948], [-5.819, 0.341, 12.952], [-10.22, 0.436, 12.981], [-3.805, 3.097, 13.673], [-12.406, 3.104, 13.682], [-8.133, 3.397, 13.796], [-12.354, 0.37, 14.497], [-8.129, 0.563, 14.695], [-3.935, 0.5, 14.739], [-6.021, 4.342, 15.156], [-10.243, 4.326, 15.163], [-1.921, 4.265, 15.25], [-6.045, 1.642, 15.903], [-10.287, 1.618, 15.95], [-1.833, 1.547, 15.996], [-8.139, 4.336, 16.836], [-12.256, 4.327, 16.817], [-3.994, 4.263, 16.833], [-8.118, 1.599, 17.594], [-12.258, 1.672, 17.783], [-4.004, 1.561, 17.603], [-6.063, 5.383, 18.129], [-10.177, 5.468, 18.191], [-1.934, 5.443, 18.207], [-6.062, 2.637, 18.994], [-10.133, 2.745, 18.99], [-1.974, 2.746, 18.991]]}, "structure_relaxed_in_r2scan": {"lattice_angstrom": [[0.0, 5.38, 0.0], [-12.424, 0.0, 0.0], [4.798, 0.114, 34.689]], "species": ["Zr", "Zr", "Zr", "Ni", "Ni", "Ni", "Ni", "Ni", "Ni", "Zr", "Zr", "Zr", "Zr", "Zr", "Zr", "N", "N", "N", "N", "N", "N", "N", "N", "Al", "Al", "Al", "Al", "Al", "Al", "Al", "Al", "N", "N", "N", "N", "N", "N", "N", "N", "Al", "Al", "Al", "Al", "Al", "Al", "Al", "Al", "N", "N", "N", "N", "N", "N", "N", "N", "Al", "Al", "Al", "Al", "Al", "Al", "Al", "Al", "N", "N", "N", "N", "N", "N", "N", "N", "Al", "Al", "Al", "Al", "Al", "Al", "Al", "Al", "N", "N", "N", "N", "N", "N", "N", "N", "Al", "Al", "Al", "Al", "Al", "Al", "Al", "Al", "N", "N", "N", "N", "N", "N", "N", "N", "Al", "Al", "Al", "Al", "Al", "Al", "Al", "Al", "N", "N", "N", "N", "N", "N", "N", "N", "Al", "Al", "Al", "Al", "Al", "Al", "Al", "Al", "N", "N", "N", "N", "N", "N", "N", "N", "Al", "Al", "Al", "Al", "Al", "Al", "Al", "Al", "N", "N", "N", "N", "N", "N", "N", "N", "Al", "Al", "Al", "Al", "Al", "Al", "Al", "Al", "Ni", "Ni", "Ni", "Ni", "Ni", "Zr", "Zr", "Zr", "Zr", "Zr", "Zr", "Ni", "Ni", "Ni", "Ni", "Ni", "Ni", "Zr", "Zr", "Zr", "Zr", "Zr", "Zr", "Ni", "Ni", "Ni", "Ni", "Ni", "Ni", "Zr", "Zr", "Zr"], "cartesian_positions_angstrom": [[-4.651, 5.137, -14.854], [-8.856, 5.187, -14.828], [-0.466, 5.192, -14.844], [-4.655, 2.485, -14.094], [-0.493, 2.545, -13.965], [-8.828, 2.533, -13.977], [-6.681, 0.917, -13.675], [-2.632, 0.925, -13.674], [-10.873, 0.908, -13.438], [-10.871, 3.436, -12.553], [-2.766, 3.633, -12.445], [-6.549, 3.634, -12.447], [-0.834, 0.956, -12.02], [-8.479, 0.962, -12.016], [-4.658, 0.899, -12.038], [-6.204, 5.297, -10.36], [-3.115, 5.297, -10.36], [-1.557, 2.651, -10.34], [-7.761, 2.651, -10.341], [-4.659, 2.564, -10.361], [-10.871, 2.833, -10.284], [-9.293, 0.103, -10.134], [-0.024, 0.103, -10.133], [-4.659, 4.364, -9.729], [-1.536, 4.452, -9.68], [-7.782, 4.452, -9.681], [-3.067, 1.726, -9.683], [-6.25, 1.726, -9.684], [-10.87, 4.609, -9.639], [-9.372, 1.914, -9.578], [-12.371, 1.914, -9.579], [-4.659, 4.441, -7.816], [-3.101, 1.763, -7.79], [-1.563, 4.468, -7.775], [-6.217, 1.763, -7.79], [-7.754, 4.468, -7.775], [-10.871, 4.516, -7.732], [-9.326, 1.84, -7.712], [-12.415, 1.841, -7.712], [-3.116, 5.35, -7.189], [-6.202, 5.35, -7.189], [-4.659, 2.659, -7.193], [-9.307, 0.017, -7.181], [-0.011, 0.018, -7.182], [-7.75, 2.692, -7.154], [-1.568, 2.692, -7.154], [-10.871, 2.739, -7.118], [-9.308, 0.006, -5.276], [-10.871, 2.701, -5.24], [-6.204, 5.373, -5.288], [-7.753, 2.69, -5.266], [-3.114, 5.373, -5.288], [-4.659, 2.681, -5.292], [-0.009, 0.006, -5.276], [-1.565, 2.69, -5.266], [-10.871, 4.499, -4.675], [-0.004, 1.797, -4.674], [-7.761, 4.485, -4.678], [-9.313, 1.797, -4.674], [-4.659, 4.473, -4.681], [-6.207, 1.785, -4.678], [-1.556, 4.485, -4.678], [-3.111, 1.785, -4.678], [-10.871, 4.483, -2.781], [0.0, 1.793, -2.781], [-7.765, 4.483, -2.781], [-9.318, 1.793, -2.781], [-4.659, 4.483, -2.781], [-6.212, 1.793, -2.781], [-1.553, 4.483, -2.781], [-3.106, 1.793, -2.781], [-9.318, 0.0, -2.193], [-10.871, 2.69, -2.193], [-6.212, 5.38, -2.193], [-7.765, 2.69, -2.193], [-3.106, 5.38, -2.193], [-4.659, 2.69, -2.193], [0.0, 0.0, -2.193], [-1.553, 2.69, -2.193], [-9.318, 0.0, -0.294], [-10.871, 2.69, -0.294], [-6.212, 5.38, -0.294], [-7.765, 2.69, -0.294], [-3.106, 5.38, -0.294], [-4.659, 2.69, -0.294], [0.0, 0.0, -0.294], [-1.553, 2.69, -0.294], [-10.871, 4.483, 0.294], [0.0, 1.793, 0.294], [-7.765, 4.483, 0.294], [-9.318, 1.793, 0.294], [-4.659, 4.483, 0.294], [-6.212, 1.793, 0.294], [-1.553, 4.483, 0.294], [-3.106, 1.793, 0.294], [-10.871, 4.483, 2.193], [0.0, 1.793, 2.193], [-7.765, 4.483, 2.193], [-9.318, 1.793, 2.193], [-4.659, 4.483, 2.193], [-6.212, 1.793, 2.193], [-1.553, 4.483, 2.193], [-3.106, 1.793, 2.193], [-9.318, 0.0, 2.781], [-10.871, 2.69, 2.781], [-6.212, 5.38, 2.781], [-7.765, 2.69, 2.781], [-3.106, 5.38, 2.781], [-4.659, 2.69, 2.781], [0.0, 0.0, 2.781], [-1.553, 2.69, 2.781], [-9.317, 0.0, 4.673], [-10.871, 2.692, 4.675], [-6.206, 5.386, 4.67], [-7.761, 2.696, 4.675], [-3.105, 5.38, 4.68], [-4.659, 2.695, 4.68], [-0.003, -0.006, 4.678], [-1.555, 2.692, 4.681], [-10.868, 4.485, 5.275], [-0.0, 1.789, 5.261], [-7.756, 4.494, 5.269], [-9.313, 1.795, 5.265], [-4.662, 4.489, 5.283], [-6.211, 1.794, 5.279], [-1.558, 4.485, 5.287], [-3.11, 1.792, 5.274], [-7.748, 4.509, 7.156], [-9.31, 1.798, 7.153], [-0.002, 1.778, 7.15], [-6.211, 1.798, 7.174], [-3.112, 1.788, 7.168], [-4.666, 4.495, 7.185], [-10.864, 4.481, 7.178], [-1.56, 4.483, 7.203], [-7.762, 2.722, 7.746], [-10.873, 2.668, 7.741], [-1.551, 2.664, 7.748], [-4.661, 2.698, 7.768], [-9.296, 0.01, 7.761], [-12.414, 5.38, 7.772], [-3.127, 0.009, 7.796], [-6.211, 0.016, 7.813], [-7.775, 2.77, 9.616], [-10.884, 2.631, 9.621], [-4.658, 2.686, 9.65], [-1.545, 2.634, 9.636], [-9.293, 0.01, 9.659], [-12.409, 5.358, 9.688], [-3.138, -0.001, 9.729], [-6.196, 0.035, 9.74], [-1.581, 4.434, 10.172], [-10.798, 4.414, 10.198], [-9.28, 1.821, 10.261], [-6.263, 1.864, 10.294], [-3.135, 1.813, 10.32], [-4.686, 4.42, 10.388], [-7.755, 4.515, 10.421], [-12.413, 1.788, 10.395], [-12.398, 4.873, 11.913], [-1.879, 2.998, 12.168], [-10.228, 3.136, 12.359], [-8.026, 1.356, 12.352], [-6.02, 3.068, 12.464], [-2.057, 0.397, 13.049], [-5.857, 0.292, 13.01], [-10.253, 0.42, 13.042], [-3.871, 3.102, 13.751], [-12.354, 3.107, 13.815], [-8.152, 3.332, 13.793], [-12.347, 0.4, 14.6], [-8.143, 0.502, 14.738], [-3.962, 0.484, 14.77], [-6.024, 4.264, 15.185], [-10.263, 4.269, 15.192], [-1.933, 4.253, 15.257], [-6.082, 1.578, 15.954], [-10.269, 1.564, 15.991], [-1.869, 1.537, 16.032], [-8.151, 4.282, 16.837], [-12.279, 4.291, 16.866], [-4.0, 4.24, 16.86], [-8.136, 1.561, 17.626], [-12.274, 1.62, 17.761], [-4.018, 1.551, 17.647], [-6.076, 5.34, 18.138], [-10.191, 5.404, 18.212], [-1.948, 5.393, 18.23], [-6.083, 2.623, 19.012], [-10.165, 2.69, 19.011], [-1.97, 2.691, 19.023]]}}, {"contact_face": "(010)", "contact_strains_percent": [3.6, -2.2], "area_angstrom2": 66.8, "formula": "Al72N72Ni35Zr35", "electron_barrier_eV": 3.01, "hole_barrier_eV": 2.6, "interface_energy_J_per_m2": 1.86, "rough_electron_barrier_at_the_opposite_face_eV": 2.08, "k_mesh": [6, 2, 1], "largest_force_eV_per_angstrom": 0.044, "relaxation_settled": true, "thickest_mixed_layer_angstrom": 0.0, "contact_atoms": 70, "contact_atoms_over_3.6_angstrom_from_the_semiconductors": 50, "structure_from_the_learned_potential": {"lattice_angstrom": [[0.0, 5.38, 0.0], [-12.424, 0.0, 0.0], [-3.91, -1.196, 40.05]], "species": ["Zr", "Zr", "Zr", "Zr", "Zr", "Ni", "Ni", "Ni", "Ni", "Ni", "Ni", "Ni", "Ni", "Ni", "Ni", "Zr", "Zr", "Zr", "Zr", "Zr", "N", "N", "N", "N", "N", "N", "N", "N", "Al", "Al", "Al", "Al", "Al", "Al", "Al", "Al", "N", "N", "N", "N", "N", "N", "N", "N", "Al", "Al", "Al", "Al", "Al", "Al", "Al", "Al", "N", "N", "N", "N", "N", "N", "N", "N", "Al", "Al", "Al", "Al", "Al", "Al", "Al", "Al", "N", "N", "N", "N", "N", "N", "N", "N", "Al", "Al", "Al", "Al", "Al", "Al", "Al", "Al", "N", "N", "N", "N", "N", "N", "N", "N", "Al", "Al", "Al", "Al", "Al", "Al", "Al", "Al", "N", "N", "N", "N", "N", "N", "N", "N", "Al", "Al", "Al", "Al", "Al", "Al", "Al", "Al", "N", "N", "N", "N", "N", "N", "N", "N", "Al", "Al", "Al", "Al", "Al", "Al", "Al", "Al", "N", "N", "N", "N", "N", "N", "N", "N", "Al", "Al", "Al", "Al", "Al", "Al", "Al", "Al", "N", "N", "N", "N", "N", "N", "N", "N", "Al", "Al", "Al", "Al", "Al", "Al", "Al", "Al", "Ni", "Ni", "Ni", "Ni", "Ni", "Zr", "Zr", "Zr", "Zr", "Zr", "Zr", "Zr", "Zr", "Zr", "Zr", "Ni", "Ni", "Ni", "Ni", "Ni", "Ni", "Ni", "Ni", "Ni", "Ni", "Zr", "Zr", "Zr", "Zr", "Zr", "Zr", "Zr", "Zr", "Zr", "Zr", "Ni", "Ni", "Ni", "Ni", "Ni", "Ni", "Ni", "Ni", "Ni", "Ni", "Zr", "Zr", "Zr", "Zr", "Zr"], "cartesian_positions_angstrom": [[-3.504, 1.177, -15.018], [-5.988, 4.296, -15.04], [-10.937, -0.031, -14.923], [-8.495, 2.127, -14.903], [-1.006, 3.419, -14.88], [-6.046, 1.6, -14.442], [-3.438, 3.838, -14.43], [-8.449, 4.818, -14.379], [-0.965, 0.853, -14.336], [-10.95, 2.672, -14.27], [-4.923, 5.298, -12.993], [-7.02, 3.392, -12.91], [-9.817, 0.801, -12.827], [-12.19, 4.474, -12.809], [-1.994, 2.646, -12.508], [-4.593, 2.651, -12.347], [-2.455, 5.268, -12.297], [-12.097, 1.689, -12.144], [-7.322, 0.742, -12.132], [-9.479, 3.602, -12.104], [-9.296, 5.262, -10.424], [-7.815, 2.612, -10.39], [-1.493, 2.694, -10.351], [-0.011, 0.095, -10.321], [-10.894, 2.671, -10.316], [-6.27, 0.051, -10.253], [-3.057, 0.006, -10.232], [-4.657, 2.712, -10.221], [-9.357, 1.691, -9.724], [-10.934, 4.495, -9.712], [-4.671, 4.541, -9.704], [-3.06, 1.821, -9.679], [-7.744, 4.4, -9.669], [-1.496, 4.475, -9.644], [-6.215, 1.826, -9.619], [-0.023, 1.819, -9.514], [-9.324, 1.762, -7.829], [-10.878, 4.48, -7.818], [-7.775, 4.456, -7.797], [-4.663, 4.504, -7.801], [-3.09, 1.812, -7.786], [-1.533, 4.476, -7.77], [-6.222, 1.806, -7.761], [-12.424, 1.8, -7.694], [-3.107, 0.011, -7.185], [-9.322, 5.363, -7.18], [-4.654, 2.71, -7.181], [-6.216, -0.003, -7.177], [-10.848, 2.692, -7.161], [-7.781, 2.673, -7.163], [-12.416, 5.366, -7.135], [-1.567, 2.7, -7.118], [-9.32, -0.004, -5.295], [-10.86, 2.691, -5.282], [-6.218, 5.377, -5.29], [-7.774, 2.684, -5.284], [-3.105, 5.382, -5.293], [-4.658, 2.693, -5.29], [0.006, -0.005, -5.266], [-1.556, 2.694, -5.253], [-10.866, 4.48, -4.663], [0.003, 1.795, -4.668], [-7.766, 4.48, -4.674], [-9.317, 1.787, -4.667], [-4.66, 4.485, -4.677], [-6.211, 1.793, -4.679], [-1.558, 4.489, -4.662], [-3.112, 1.792, -4.668], [-10.871, 4.483, -2.781], [0.0, 1.793, -2.781], [-7.765, 4.483, -2.781], [-9.318, 1.793, -2.781], [-4.659, 4.483, -2.781], [-6.212, 1.793, -2.781], [-1.553, 4.483, -2.781], [-3.106, 1.793, -2.781], [-9.318, 0.0, -2.193], [-10.871, 2.69, -2.193], [-6.212, 5.38, -2.193], [-7.765, 2.69, -2.193], [-3.106, 5.38, -2.193], [-4.659, 2.69, -2.193], [0.0, 0.0, -2.193], [-1.553, 2.69, -2.193], [-9.318, 0.0, -0.294], [-10.871, 2.69, -0.294], [-6.212, 5.38, -0.294], [-7.765, 2.69, -0.294], [-3.106, 5.38, -0.294], [-4.659, 2.69, -0.294], [0.0, 0.0, -0.294], [-1.553, 2.69, -0.294], [-10.871, 4.483, 0.294], [0.0, 1.793, 0.294], [-7.765, 4.483, 0.294], [-9.318, 1.793, 0.294], [-4.659, 4.483, 0.294], [-6.212, 1.793, 0.294], [-1.553, 4.483, 0.294], [-3.106, 1.793, 0.294], [-10.871, 4.483, 2.193], [0.0, 1.793, 2.193], [-7.765, 4.483, 2.193], [-9.318, 1.793, 2.193], [-4.659, 4.483, 2.193], [-6.212, 1.793, 2.193], [-1.553, 4.483, 2.193], [-3.106, 1.793, 2.193], [-9.318, 0.0, 2.781], [-10.871, 2.69, 2.781], [-6.212, 5.38, 2.781], [-7.765, 2.69, 2.781], [-3.106, 5.38, 2.781], [-4.659, 2.69, 2.781], [0.0, 0.0, 2.781], [-1.553, 2.69, 2.781], [-9.321, 0.007, 4.694], [-10.868, 2.692, 4.701], [-6.218, 5.378, 4.689], [-7.771, 2.697, 4.685], [-3.099, 5.376, 4.684], [-4.659, 2.686, 4.683], [0.003, -0.003, 4.687], [-1.546, 2.688, 4.684], [-10.871, 4.488, 5.28], [0.002, 1.786, 5.271], [-7.775, 4.485, 5.272], [-9.313, 1.798, 5.281], [-4.657, 4.483, 5.245], [-6.222, 1.798, 5.251], [-1.544, 4.478, 5.267], [-3.099, 1.793, 5.25], [-3.097, 1.794, 7.154], [-4.655, 4.481, 7.15], [-6.23, 1.804, 7.155], [-12.42, 1.775, 7.185], [-1.542, 4.471, 7.182], [-10.87, 4.493, 7.204], [-7.781, 4.492, 7.194], [-9.301, 1.805, 7.208], [-4.664, 2.679, 7.682], [-6.209, 0.009, 7.697], [-3.098, 0.001, 7.705], [-10.875, 2.689, 7.742], [-1.543, 2.676, 7.751], [-0.007, 5.369, 7.788], [-9.325, 0.018, 7.781], [-7.752, 2.711, 7.785], [-4.683, 2.663, 9.588], [-6.18, 5.379, 9.59], [-10.885, 2.684, 9.636], [-3.119, 0.012, 9.614], [-1.55, 2.648, 9.672], [-0.029, 5.334, 9.737], [-9.336, 0.055, 9.739], [-7.718, 2.751, 9.751], [-4.646, 4.436, 10.14], [-3.15, 1.807, 10.224], [-1.628, 4.45, 10.285], [-10.871, 4.449, 10.288], [-12.409, 1.766, 10.341], [-9.31, 1.88, 10.29], [-6.183, 1.739, 10.298], [-7.737, 4.59, 10.296], [-4.702, 2.3, 12.32], [-10.138, 3.019, 12.374], [-2.684, 3.8, 12.491], [-7.043, 0.391, 12.46], [-11.974, 1.418, 12.791], [-9.596, 0.274, 12.855], [-7.504, 2.942, 12.838], [-0.041, 4.062, 13.044], [-2.123, 1.302, 13.098], [-4.806, 4.991, 13.152], [-4.966, 2.214, 14.973], [-9.914, 3.084, 15.016], [-2.383, 4.084, 15.232], [-7.387, 5.365, 15.176], [-12.396, 1.048, 15.333], [-12.316, 3.764, 15.755], [-9.924, 0.379, 15.647], [-4.846, 4.885, 15.738], [-2.558, 1.37, 15.721], [-7.434, 2.669, 15.603], [-11.078, 2.128, 17.35], [-8.731, 4.133, 17.299], [-3.738, 3.1, 17.332], [-1.253, 5.226, 17.431], [-6.116, 1.142, 17.295], [-1.22, 2.562, 17.964], [-11.157, 4.771, 17.942], [-6.216, 3.751, 17.858], [-3.709, 0.445, 17.955], [-8.628, 1.482, 17.856], [-11.153, 2.058, 20.114], [-8.653, 4.184, 20.091], [-3.707, 3.157, 20.123], [-1.216, 5.262, 20.182], [-6.188, 1.045, 20.114], [-1.235, 2.557, 20.712], [-11.144, 4.753, 20.689], [-6.155, 3.757, 20.662], [-3.703, 0.47, 20.729], [-8.678, 1.482, 20.646], [-12.399, 0.968, 22.348], [-9.89, 3.13, 22.27], [-4.885, 2.168, 22.329], [-2.498, 4.162, 22.347], [-7.45, 5.276, 22.313], [-2.449, 1.488, 22.937], [-12.398, 3.646, 22.885], [-7.389, 2.597, 22.841], [-4.962, 4.838, 22.906], [-9.919, 0.44, 22.848]]}, "structure_relaxed_in_r2scan": {"lattice_angstrom": [[0.0, 5.38, 0.0], [-12.424, 0.0, 0.0], [-3.888, -1.144, 40.093]], "species": ["Zr", "Zr", "Zr", "Zr", "Zr", "Ni", "Ni", "Ni", "Ni", "Ni", "Ni", "Ni", "Ni", "Ni", "Ni", "Zr", "Zr", "Zr", "Zr", "Zr", "N", "N", "N", "N", "N", "N", "N", "N", "Al", "Al", "Al", "Al", "Al", "Al", "Al", "Al", "N", "N", "N", "N", "N", "N", "N", "N", "Al", "Al", "Al", "Al", "Al", "Al", "Al", "Al", "N", "N", "N", "N", "N", "N", "N", "N", "Al", "Al", "Al", "Al", "Al", "Al", "Al", "Al", "N", "N", "N", "N", "N", "N", "N", "N", "Al", "Al", "Al", "Al", "Al", "Al", "Al", "Al", "N", "N", "N", "N", "N", "N", "N", "N", "Al", "Al", "Al", "Al", "Al", "Al", "Al", "Al", "N", "N", "N", "N", "N", "N", "N", "N", "Al", "Al", "Al", "Al", "Al", "Al", "Al", "Al", "N", "N", "N", "N", "N", "N", "N", "N", "Al", "Al", "Al", "Al", "Al", "Al", "Al", "Al", "N", "N", "N", "N", "N", "N", "N", "N", "Al", "Al", "Al", "Al", "Al", "Al", "Al", "Al", "N", "N", "N", "N", "N", "N", "N", "N", "Al", "Al", "Al", "Al", "Al", "Al", "Al", "Al", "Ni", "Ni", "Ni", "Ni", "Ni", "Zr", "Zr", "Zr", "Zr", "Zr", "Zr", "Zr", "Zr", "Zr", "Zr", "Ni", "Ni", "Ni", "Ni", "Ni", "Ni", "Ni", "Ni", "Ni", "Ni", "Zr", "Zr", "Zr", "Zr", "Zr", "Zr", "Zr", "Zr", "Zr", "Zr", "Ni", "Ni", "Ni", "Ni", "Ni", "Ni", "Ni", "Ni", "Ni", "Ni", "Zr", "Zr", "Zr", "Zr", "Zr"], "cartesian_positions_angstrom": [[-3.496, 1.204, -14.995], [-5.955, 4.283, -15.033], [-10.92, -0.028, -14.891], [-8.498, 2.182, -14.887], [-0.99, 3.38, -14.891], [-6.049, 1.596, -14.401], [-3.416, 3.878, -14.437], [-8.399, 4.892, -14.359], [-0.977, 0.8, -14.335], [-10.96, 2.66, -14.28], [-4.923, 5.286, -12.991], [-7.018, 3.411, -12.896], [-9.801, 0.874, -12.846], [-12.195, 4.452, -12.839], [-2.022, 2.585, -12.576], [-4.592, 2.658, -12.345], [-2.441, 5.235, -12.305], [-12.105, 1.673, -12.144], [-7.323, 0.776, -12.139], [-9.493, 3.654, -12.127], [-9.295, 5.27, -10.377], [-7.81, 2.618, -10.364], [-1.491, 2.702, -10.29], [-0.009, 0.104, -10.256], [-10.895, 2.673, -10.294], [-6.27, 0.054, -10.21], [-3.053, 0.001, -10.231], [-4.66, 2.708, -10.223], [-9.352, 1.703, -9.729], [-10.93, 4.5, -9.708], [-4.674, 4.547, -9.723], [-3.052, 1.82, -9.696], [-7.746, 4.406, -9.674], [-1.493, 4.481, -9.636], [-6.222, 1.824, -9.618], [-0.02, 1.827, -9.502], [-9.323, 1.765, -7.808], [-10.875, 4.479, -7.791], [-7.776, 4.455, -7.776], [-4.659, 4.502, -7.792], [-3.094, 1.809, -7.776], [-1.539, 4.483, -7.742], [-6.22, 1.81, -7.743], [-12.424, 1.805, -7.668], [-3.11, 0.013, -7.191], [-9.32, 5.364, -7.185], [-4.652, 2.71, -7.189], [-6.215, -0.004, -7.194], [-10.846, 2.694, -7.164], [-7.781, 2.674, -7.168], [-12.416, 5.369, -7.143], [-1.57, 2.702, -7.13], [-9.318, -0.002, -5.284], [-10.859, 2.693, -5.271], [-6.216, 5.377, -5.286], [-7.773, 2.685, -5.274], [-3.107, 5.384, -5.282], [-4.659, 2.694, -5.282], [0.006, -0.005, -5.257], [-1.558, 2.693, -5.249], [-10.865, 4.482, -4.671], [0.004, 1.796, -4.678], [-7.764, 4.481, -4.682], [-9.316, 1.788, -4.673], [-4.66, 4.485, -4.685], [-6.211, 1.792, -4.688], [-1.558, 4.489, -4.672], [-3.113, 1.794, -4.676], [-10.871, 4.483, -2.781], [0.0, 1.793, -2.781], [-7.765, 4.483, -2.781], [-9.318, 1.793, -2.781], [-4.659, 4.483, -2.781], [-6.212, 1.793, -2.781], [-1.553, 4.483, -2.781], [-3.106, 1.793, -2.781], [-9.318, 0.0, -2.193], [-10.871, 2.69, -2.193], [-6.212, 5.38, -2.193], [-7.765, 2.69, -2.193], [-3.106, 5.38, -2.193], [-4.659, 2.69, -2.193], [0.0, 0.0, -2.193], [-1.553, 2.69, -2.193], [-9.318, 0.0, -0.294], [-10.871, 2.69, -0.294], [-6.212, 5.38, -0.294], [-7.765, 2.69, -0.294], [-3.106, 5.38, -0.294], [-4.659, 2.69, -0.294], [0.0, 0.0, -0.294], [-1.553, 2.69, -0.294], [-10.871, 4.483, 0.294], [0.0, 1.793, 0.294], [-7.765, 4.483, 0.294], [-9.318, 1.793, 0.294], [-4.659, 4.483, 0.294], [-6.212, 1.793, 0.294], [-1.553, 4.483, 0.294], [-3.106, 1.793, 0.294], [-10.871, 4.483, 2.193], [0.0, 1.793, 2.193], [-7.765, 4.483, 2.193], [-9.318, 1.793, 2.193], [-4.659, 4.483, 2.193], [-6.212, 1.793, 2.193], [-1.553, 4.483, 2.193], [-3.106, 1.793, 2.193], [-9.318, 0.0, 2.781], [-10.871, 2.69, 2.781], [-6.212, 5.38, 2.781], [-7.765, 2.69, 2.781], [-3.106, 5.38, 2.781], [-4.659, 2.69, 2.781], [0.0, 0.0, 2.781], [-1.553, 2.69, 2.781], [-9.32, 0.004, 4.682], [-10.87, 2.689, 4.688], [-6.216, 5.376, 4.675], [-7.769, 2.694, 4.673], [-3.099, 5.372, 4.676], [-4.658, 2.683, 4.674], [0.001, -0.006, 4.68], [-1.547, 2.684, 4.677], [-10.87, 4.485, 5.285], [0.002, 1.784, 5.282], [-7.773, 4.483, 5.279], [-9.314, 1.796, 5.285], [-4.658, 4.48, 5.255], [-6.222, 1.793, 5.259], [-1.546, 4.473, 5.28], [-3.098, 1.787, 5.263], [-3.098, 1.78, 7.156], [-4.658, 4.476, 7.144], [-6.228, 1.796, 7.147], [-12.422, 1.772, 7.184], [-1.546, 4.46, 7.184], [-10.869, 4.488, 7.188], [-7.776, 4.49, 7.182], [-9.304, 1.805, 7.188], [-4.666, 2.674, 7.708], [-6.208, 0.004, 7.733], [-3.106, -0.014, 7.742], [-10.872, 2.686, 7.768], [-1.548, 2.663, 7.785], [-0.002, 5.361, 7.806], [-9.322, 0.017, 7.792], [-7.752, 2.706, 7.798], [-4.68, 2.656, 9.583], [-6.178, 5.382, 9.614], [-10.879, 2.682, 9.648], [-3.125, -0.016, 9.64], [-1.556, 2.634, 9.705], [-0.017, 5.332, 9.73], [-9.326, 0.053, 9.708], [-7.721, 2.746, 9.729], [-4.663, 4.411, 10.213], [-3.174, 1.783, 10.254], [-1.612, 4.447, 10.306], [-10.843, 4.454, 10.314], [-12.392, 1.761, 10.364], [-9.294, 1.869, 10.332], [-6.186, 1.756, 10.32], [-7.741, 4.58, 10.318], [-4.724, 2.379, 12.438], [-10.103, 3.045, 12.463], [-2.671, 3.869, 12.576], [-7.068, 0.378, 12.533], [-11.974, 1.465, 12.853], [-9.61, 0.333, 12.984], [-7.505, 2.968, 12.915], [0.015, 4.124, 13.104], [-2.126, 1.374, 13.123], [-4.801, 5.06, 13.17], [-4.998, 2.292, 15.052], [-9.922, 3.096, 15.163], [-2.35, 4.064, 15.25], [-7.38, 5.357, 15.267], [-12.429, 1.114, 15.371], [-12.293, 3.836, 15.845], [-9.93, 0.395, 15.774], [-4.821, 4.937, 15.792], [-2.616, 1.348, 15.761], [-7.461, 2.668, 15.711], [-11.089, 2.171, 17.444], [-8.741, 4.13, 17.403], [-3.753, 3.093, 17.386], [-1.247, 5.274, 17.489], [-6.11, 1.159, 17.373], [-1.236, 2.597, 18.009], [-11.168, 4.831, 18.017], [-6.222, 3.77, 17.93], [-3.692, 0.432, 18.006], [-8.623, 1.479, 17.948], [-11.187, 2.116, 20.183], [-8.651, 4.165, 20.153], [-3.714, 3.154, 20.176], [-1.22, 5.268, 20.24], [-6.199, 1.064, 20.175], [-1.26, 2.566, 20.762], [-11.126, 4.826, 20.76], [-6.152, 3.782, 20.722], [-3.714, 0.462, 20.786], [-8.721, 1.456, 20.711], [-12.388, 1.037, 22.411], [-9.906, 3.154, 22.337], [-4.883, 2.182, 22.382], [-2.531, 4.135, 22.421], [-7.467, 5.281, 22.378], [-2.438, 1.48, 22.982], [-12.412, 3.708, 22.955], [-7.386, 2.611, 22.884], [-4.979, 4.864, 22.959], [-9.927, 0.472, 22.927]]}}, {"contact_face": "(001)", "contact_strains_percent": [6.2, -4.0], "area_angstrom2": 66.8, "formula": "Al73N73Ni32Zr32", "electron_barrier_eV": 2.46, "hole_barrier_eV": 3.15, "interface_energy_J_per_m2": 1.95, "rough_electron_barrier_at_the_opposite_face_eV": 2.36, "k_mesh": [6, 2, 1], "largest_force_eV_per_angstrom": 0.057, "relaxation_settled": true, "thickest_mixed_layer_angstrom": 0.6, "contact_atoms": 64, "contact_atoms_over_3.6_angstrom_from_the_semiconductors": 43, "structure_from_the_learned_potential": {"lattice_angstrom": [[0.0, 5.38, 0.0], [-12.424, 0.0, 0.0], [4.516, -1.609, 38.99]], "species": ["Zr", "Ni", "Zr", "Zr", "Zr", "Ni", "Ni", "Ni", "Zr", "Zr", "Ni", "Ni", "Zr", "Ni", "Ni", "Zr", "N", "N", "N", "N", "N", "N", "N", "N", "Al", "Al", "Al", "Al", "Al", "Al", "Al", "Al", "N", "N", "N", "N", "N", "N", "N", "N", "Al", "Al", "Al", "Al", "Al", "Al", "Al", "Al", "N", "N", "N", "N", "N", "N", "N", "N", "Al", "Al", "Al", "Al", "Al", "Al", "Al", "Al", "N", "N", "N", "N", "N", "N", "N", "N", "Al", "Al", "Al", "Al", "Al", "Al", "Al", "Al", "N", "N", "N", "N", "N", "N", "N", "N", "Al", "Al", "Al", "Al", "Al", "Al", "Al", "Al", "N", "N", "N", "N", "N", "N", "N", "N", "Al", "Al", "Al", "Al", "Al", "Al", "Al", "Al", "N", "N", "N", "N", "N", "N", "N", "N", "Al", "Al", "Al", "Al", "Al", "Al", "Al", "Al", "N", "N", "N", "N", "N", "N", "N", "N", "Al", "Al", "Al", "Al", "Al", "Al", "Al", "Al", "N", "N", "N", "N", "N", "N", "N", "N", "Al", "Al", "Al", "Al", "Al", "Al", "Al", "Al", "Ni", "N", "Al", "Ni", "Ni", "Zr", "Zr", "Zr", "Ni", "Zr", "Zr", "Ni", "Ni", "Zr", "Ni", "Zr", "Ni", "Zr", "Zr", "Zr", "Zr", "Zr", "Ni", "Ni", "Ni", "Ni", "Ni", "Ni", "Ni", "Ni", "Zr", "Zr", "Zr", "Zr", "Zr", "Zr", "Zr", "Zr", "Ni", "Ni", "Ni", "Ni", "Ni", "Ni", "Ni", "Ni", "Zr", "Zr", "Zr", "Zr"], "cartesian_positions_angstrom": [[-3.859, 4.441, -14.383], [-4.598, 1.722, -14.292], [-6.927, 3.142, -14.257], [-0.824, 0.543, -14.164], [-10.151, 1.835, -14.081], [-11.056, 4.43, -14.04], [-7.855, 0.528, -14.059], [-1.58, 3.233, -14.087], [-5.944, 0.391, -12.396], [-9.183, 4.628, -12.295], [-5.155, 3.124, -12.27], [-2.568, 4.807, -12.25], [-2.911, 2.004, -12.196], [-7.943, 2.194, -12.151], [-11.717, 0.604, -12.119], [-12.405, 3.472, -11.972], [-3.067, 0.09, -10.342], [-1.571, 2.67, -10.328], [-10.979, 2.694, -10.342], [-4.584, 2.685, -10.326], [-12.4, 5.267, -10.303], [-7.806, 2.728, -10.292], [-6.19, 0.041, -10.278], [-9.306, 5.335, -10.259], [-9.369, 1.792, -9.753], [-4.615, 4.507, -9.746], [-6.21, 1.851, -9.695], [-1.59, 4.49, -9.672], [-0.039, 1.693, -9.661], [-7.717, 4.499, -9.637], [-10.846, 4.456, -9.599], [-3.108, 1.796, -9.523], [-4.64, 4.491, -7.827], [-9.334, 1.792, -7.831], [-1.56, 4.473, -7.788], [-6.208, 1.818, -7.805], [-0.014, 1.766, -7.788], [-7.75, 4.492, -7.773], [-10.87, 4.468, -7.747], [-3.106, 1.795, -7.705], [-6.194, 0.016, -7.191], [-7.778, 2.689, -7.189], [-9.309, 0.008, -7.174], [-10.871, 2.667, -7.169], [-4.677, 2.715, -7.156], [-0.005, 5.362, -7.152], [-3.109, 5.362, -7.143], [-1.54, 2.69, -7.14], [-9.316, 0.002, -5.286], [-10.872, 2.68, -5.284], [-6.205, 5.384, -5.296], [-7.77, 2.687, -5.295], [-3.106, 5.374, -5.27], [-4.664, 2.698, -5.277], [-0.003, -0.005, -5.275], [-1.547, 2.69, -5.268], [-10.866, 4.478, -4.676], [0.003, 1.788, -4.665], [-7.761, 4.483, -4.683], [-9.316, 1.791, -4.672], [-4.664, 4.487, -4.665], [-6.217, 1.795, -4.676], [-1.552, 4.481, -4.661], [-3.109, 1.795, -4.672], [-10.871, 4.483, -2.781], [0.0, 1.793, -2.781], [-7.765, 4.483, -2.781], [-9.318, 1.793, -2.781], [-4.659, 4.483, -2.781], [-6.212, 1.793, -2.781], [-1.553, 4.483, -2.781], [-3.106, 1.793, -2.781], [-9.318, 0.0, -2.193], [-10.871, 2.69, -2.193], [-6.212, 5.38, -2.193], [-7.765, 2.69, -2.193], [-3.106, 5.38, -2.193], [-4.659, 2.69, -2.193], [0.0, 0.0, -2.193], [-1.553, 2.69, -2.193], [-9.318, 0.0, -0.294], [-10.871, 2.69, -0.294], [-6.212, 5.38, -0.294], [-7.765, 2.69, -0.294], [-3.106, 5.38, -0.294], [-4.659, 2.69, -0.294], [0.0, 0.0, -0.294], [-1.553, 2.69, -0.294], [-10.871, 4.483, 0.294], [0.0, 1.793, 0.294], [-7.765, 4.483, 0.294], [-9.318, 1.793, 0.294], [-4.659, 4.483, 0.294], [-6.212, 1.793, 0.294], [-1.553, 4.483, 0.294], [-3.106, 1.793, 0.294], [-10.871, 4.483, 2.193], [0.0, 1.793, 2.193], [-7.765, 4.483, 2.193], [-9.318, 1.793, 2.193], [-4.659, 4.483, 2.193], [-6.212, 1.793, 2.193], [-1.553, 4.483, 2.193], [-3.106, 1.793, 2.193], [-9.318, 0.0, 2.781], [-10.871, 2.69, 2.781], [-6.212, 5.38, 2.781], [-7.765, 2.69, 2.781], [-3.106, 5.38, 2.781], [-4.659, 2.69, 2.781], [0.0, 0.0, 2.781], [-1.553, 2.69, 2.781], [-9.325, 0.002, 4.702], [-10.871, 2.693, 4.702], [-6.226, 5.378, 4.681], [-7.784, 2.694, 4.703], [-3.097, 5.379, 4.68], [-4.661, 2.687, 4.686], [0.017, 0.001, 4.7], [-1.54, 2.684, 4.682], [-10.863, 4.476, 5.303], [0.01, 1.793, 5.284], [-7.779, 4.49, 5.276], [-9.336, 1.787, 5.292], [-4.662, 4.493, 5.22], [-6.227, 1.793, 5.236], [-1.536, 4.477, 5.241], [-3.093, 1.797, 5.236], [-1.535, 4.47, 7.136], [-4.659, 4.506, 7.116], [-3.095, 1.804, 7.147], [-6.227, 1.797, 7.141], [-12.417, 1.791, 7.214], [-7.77, 4.5, 7.212], [-9.347, 1.779, 7.229], [-10.854, 4.467, 7.252], [-4.668, 2.711, 7.616], [-3.082, -0.008, 7.652], [-7.783, 2.685, 7.723], [-6.194, 0.013, 7.707], [-0.011, 5.366, 7.758], [-1.546, 2.702, 7.741], [-9.317, 5.381, 7.84], [-10.883, 2.676, 7.848], [-4.684, 2.737, 9.508], [-3.069, 0.002, 9.536], [-7.77, 2.675, 9.61], [-0.046, 5.344, 9.655], [-1.6, 2.692, 9.678], [-6.132, 0.029, 9.654], [-10.92, 2.668, 9.845], [-9.295, 5.373, 9.848], [-3.186, 1.778, 10.024], [-6.192, 1.833, 10.14], [-4.556, 4.491, 10.174], [-7.643, 4.448, 10.218], [-10.948, 4.52, 10.332], [-0.123, 1.716, 10.302], [-1.613, 4.487, 10.379], [-9.27, 1.85, 10.453], [-4.637, 2.741, 11.843], [-11.07, 4.7, 12.271], [-6.885, 2.969, 12.564], [-0.473, -0.003, 12.545], [-2.993, 4.517, 12.552], [-8.997, 4.937, 12.664], [-5.615, 0.249, 12.765], [-11.46, 2.747, 12.874], [-9.005, 2.031, 12.904], [-2.288, 1.826, 12.834], [-4.695, 3.059, 14.566], [-7.228, 4.212, 14.687], [-3.805, 0.422, 14.644], [-1.565, 4.4, 14.718], [-0.69, 1.661, 14.751], [-10.897, 0.206, 14.803], [-9.868, 3.109, 14.91], [-7.748, 1.521, 15.071], [-2.509, 1.581, 16.708], [-11.817, 2.876, 16.731], [-5.521, 0.158, 16.664], [-8.682, 4.216, 16.924], [-3.326, 4.206, 16.694], [-0.205, 0.154, 16.755], [-6.28, 2.894, 16.742], [-9.613, 1.447, 16.859], [-3.897, 0.33, 18.751], [-0.82, 1.695, 18.761], [-6.83, 4.416, 18.776], [-10.118, 3.019, 18.801], [-4.65, 2.986, 18.77], [-1.613, 4.35, 18.751], [-7.734, 1.63, 18.745], [-10.952, 0.299, 18.82], [-2.534, 1.547, 20.792], [-11.802, 2.879, 20.781], [-5.587, 0.204, 20.825], [-8.639, 4.216, 20.726], [-3.346, 4.194, 20.808], [-0.272, 0.118, 20.767], [-6.356, 2.861, 20.812], [-9.441, 1.494, 20.762], [-3.921, 0.349, 22.85], [-0.764, 1.671, 22.714], [-6.985, 4.376, 22.855], [-9.958, 3.067, 22.738], [-4.715, 3.031, 22.909], [-1.611, 4.336, 22.787], [-7.764, 1.66, 22.824], [-10.849, 0.295, 22.69]]}, "structure_relaxed_in_r2scan": {"lattice_angstrom": [[0.0, 5.38, 0.0], [-12.424, 0.0, 0.0], [4.53, -1.596, 38.994]], "species": ["Zr", "Ni", "Zr", "Zr", "Zr", "Ni", "Ni", "Ni", "Zr", "Zr", "Ni", "Ni", "Zr", "Ni", "Ni", "Zr", "N", "N", "N", "N", "N", "N", "N", "N", "Al", "Al", "Al", "Al", "Al", "Al", "Al", "Al", "N", "N", "N", "N", "N", "N", "N", "N", "Al", "Al", "Al", "Al", "Al", "Al", "Al", "Al", "N", "N", "N", "N", "N", "N", "N", "N", "Al", "Al", "Al", "Al", "Al", "Al", "Al", "Al", "N", "N", "N", "N", "N", "N", "N", "N", "Al", "Al", "Al", "Al", "Al", "Al", "Al", "Al", "N", "N", "N", "N", "N", "N", "N", "N", "Al", "Al", "Al", "Al", "Al", "Al", "Al", "Al", "N", "N", "N", "N", "N", "N", "N", "N", "Al", "Al", "Al", "Al", "Al", "Al", "Al", "Al", "N", "N", "N", "N", "N", "N", "N", "N", "Al", "Al", "Al", "Al", "Al", "Al", "Al", "Al", "N", "N", "N", "N", "N", "N", "N", "N", "Al", "Al", "Al", "Al", "Al", "Al", "Al", "Al", "N", "N", "N", "N", "N", "N", "N", "N", "Al", "Al", "Al", "Al", "Al", "Al", "Al", "Al", "Ni", "N", "Al", "Ni", "Ni", "Zr", "Zr", "Zr", "Ni", "Zr", "Zr", "Ni", "Ni", "Zr", "Ni", "Zr", "Ni", "Zr", "Zr", "Zr", "Zr", "Zr", "Ni", "Ni", "Ni", "Ni", "Ni", "Ni", "Ni", "Ni", "Zr", "Zr", "Zr", "Zr", "Zr", "Zr", "Zr", "Zr", "Ni", "Ni", "Ni", "Ni", "Ni", "Ni", "Ni", "Ni", "Zr", "Zr", "Zr", "Zr"], "cartesian_positions_angstrom": [[-3.884, 4.44, -14.374], [-4.623, 1.706, -14.27], [-6.938, 3.145, -14.208], [-0.832, 0.543, -14.144], [-10.161, 1.822, -14.095], [-11.037, 4.411, -14.069], [-7.826, 0.484, -14.039], [-1.594, 3.251, -14.102], [-5.93, 0.411, -12.347], [-9.222, 4.629, -12.278], [-5.129, 3.071, -12.257], [-2.586, 4.798, -12.23], [-2.871, 2.01, -12.214], [-7.971, 2.179, -12.134], [-11.723, 0.549, -12.138], [-12.368, 3.406, -12.013], [-3.07, 0.083, -10.321], [-1.574, 2.663, -10.299], [-10.967, 2.708, -10.268], [-4.602, 2.691, -10.25], [-12.394, 5.29, -10.259], [-7.807, 2.719, -10.251], [-6.189, 0.041, -10.244], [-9.308, 5.337, -10.227], [-9.378, 1.794, -9.75], [-4.609, 4.503, -9.739], [-6.212, 1.856, -9.684], [-1.574, 4.489, -9.693], [-0.034, 1.7, -9.666], [-7.723, 4.495, -9.635], [-10.858, 4.461, -9.597], [-3.108, 1.795, -9.529], [-4.642, 4.496, -7.794], [-9.332, 1.792, -7.8], [-1.559, 4.474, -7.776], [-6.213, 1.815, -7.772], [-0.015, 1.772, -7.763], [-7.75, 4.491, -7.749], [-10.867, 4.475, -7.719], [-3.106, 1.793, -7.69], [-6.195, 0.015, -7.191], [-7.781, 2.689, -7.19], [-9.31, 0.01, -7.177], [-10.873, 2.671, -7.179], [-4.675, 2.714, -7.166], [-0.006, 5.366, -7.162], [-3.104, 5.364, -7.152], [-1.541, 2.692, -7.152], [-9.314, 0.003, -5.272], [-10.873, 2.682, -5.274], [-6.205, 5.385, -5.281], [-7.77, 2.69, -5.281], [-3.104, 5.376, -5.26], [-4.664, 2.698, -5.268], [-0.004, -0.004, -5.266], [-1.549, 2.692, -5.261], [-10.867, 4.48, -4.687], [0.002, 1.789, -4.676], [-7.761, 4.485, -4.69], [-9.318, 1.793, -4.681], [-4.662, 4.487, -4.675], [-6.217, 1.796, -4.685], [-1.552, 4.482, -4.67], [-3.109, 1.796, -4.683], [-10.871, 4.483, -2.781], [0.0, 1.793, -2.781], [-7.765, 4.483, -2.781], [-9.318, 1.793, -2.781], [-4.659, 4.483, -2.781], [-6.212, 1.793, -2.781], [-1.553, 4.483, -2.781], [-3.106, 1.793, -2.781], [-9.318, 0.0, -2.193], [-10.871, 2.69, -2.193], [-6.212, 5.38, -2.193], [-7.765, 2.69, -2.193], [-3.106, 5.38, -2.193], [-4.659, 2.69, -2.193], [0.0, 0.0, -2.193], [-1.553, 2.69, -2.193], [-9.318, 0.0, -0.294], [-10.871, 2.69, -0.294], [-6.212, 5.38, -0.294], [-7.765, 2.69, -0.294], [-3.106, 5.38, -0.294], [-4.659, 2.69, -0.294], [0.0, 0.0, -0.294], [-1.553, 2.69, -0.294], [-10.871, 4.483, 0.294], [0.0, 1.793, 0.294], [-7.765, 4.483, 0.294], [-9.318, 1.793, 0.294], [-4.659, 4.483, 0.294], [-6.212, 1.793, 0.294], [-1.553, 4.483, 0.294], [-3.106, 1.793, 0.294], [-10.871, 4.483, 2.193], [0.0, 1.793, 2.193], [-7.765, 4.483, 2.193], [-9.318, 1.793, 2.193], [-4.659, 4.483, 2.193], [-6.212, 1.793, 2.193], [-1.553, 4.483, 2.193], [-3.106, 1.793, 2.193], [-9.318, 0.0, 2.781], [-10.871, 2.69, 2.781], [-6.212, 5.38, 2.781], [-7.765, 2.69, 2.781], [-3.106, 5.38, 2.781], [-4.659, 2.69, 2.781], [0.0, 0.0, 2.781], [-1.553, 2.69, 2.781], [-9.323, 0.002, 4.694], [-10.87, 2.693, 4.694], [-6.225, 5.377, 4.671], [-7.783, 2.693, 4.693], [-3.097, 5.378, 4.666], [-4.66, 2.687, 4.671], [0.016, 0.0, 4.691], [-1.54, 2.685, 4.671], [-10.862, 4.476, 5.314], [0.009, 1.793, 5.292], [-7.778, 4.489, 5.288], [-9.335, 1.786, 5.305], [-4.659, 4.492, 5.23], [-6.225, 1.792, 5.244], [-1.539, 4.478, 5.253], [-3.094, 1.794, 5.244], [-1.54, 4.473, 7.137], [-4.655, 4.503, 7.108], [-3.096, 1.8, 7.132], [-6.225, 1.796, 7.13], [-12.42, 1.79, 7.202], [-7.77, 4.495, 7.207], [-9.344, 1.776, 7.227], [-10.854, 4.468, 7.243], [-4.663, 2.708, 7.646], [-3.087, -0.004, 7.694], [-7.776, 2.681, 7.75], [-6.188, 0.012, 7.727], [-0.013, 5.366, 7.782], [-1.554, 2.698, 7.764], [-9.315, 5.378, 7.869], [-10.886, 2.675, 7.869], [-4.679, 2.737, 9.508], [-3.081, 0.01, 9.566], [-7.759, 2.672, 9.626], [-0.04, 5.351, 9.66], [-1.601, 2.699, 9.672], [-6.139, 0.027, 9.641], [-10.92, 2.673, 9.827], [-9.292, 5.366, 9.859], [-3.194, 1.791, 10.119], [-6.175, 1.827, 10.182], [-4.572, 4.484, 10.216], [-7.631, 4.447, 10.243], [-10.948, 4.519, 10.356], [-0.125, 1.725, 10.331], [-1.612, 4.488, 10.395], [-9.28, 1.857, 10.47], [-4.642, 2.734, 11.965], [-11.065, 4.721, 12.279], [-6.898, 2.963, 12.608], [-0.483, -0.02, 12.598], [-2.972, 4.44, 12.646], [-8.987, 4.937, 12.684], [-5.595, 0.253, 12.859], [-11.505, 2.817, 12.957], [-9.049, 2.053, 12.927], [-2.302, 1.755, 12.919], [-4.693, 3.056, 14.649], [-7.205, 4.245, 14.734], [-3.776, 0.384, 14.718], [-1.561, 4.37, 14.799], [-0.744, 1.629, 14.839], [-10.92, 0.231, 14.807], [-9.859, 3.141, 14.934], [-7.733, 1.549, 15.098], [-2.53, 1.587, 16.805], [-11.795, 2.892, 16.755], [-5.546, 0.177, 16.733], [-8.694, 4.248, 16.932], [-3.357, 4.208, 16.777], [-0.178, 0.147, 16.815], [-6.279, 2.92, 16.807], [-9.613, 1.464, 16.871], [-3.908, 0.339, 18.808], [-0.777, 1.697, 18.798], [-6.856, 4.433, 18.816], [-10.118, 3.024, 18.827], [-4.653, 3.003, 18.847], [-1.586, 4.34, 18.786], [-7.728, 1.654, 18.764], [-10.913, 0.293, 18.862], [-2.536, 1.543, 20.803], [-11.814, 2.878, 20.813], [-5.603, 0.21, 20.864], [-8.671, 4.249, 20.768], [-3.327, 4.193, 20.832], [-0.254, 0.117, 20.79], [-6.401, 2.857, 20.836], [-9.438, 1.514, 20.78], [-3.872, 0.345, 22.87], [-0.794, 1.636, 22.745], [-6.988, 4.369, 22.864], [-9.969, 3.082, 22.752], [-4.7, 3.015, 22.89], [-1.597, 4.328, 22.791], [-7.763, 1.671, 22.828], [-10.851, 0.308, 22.726]]}}, {"contact_face": "(130)", "contact_strains_percent": [1.8, 1.5], "area_angstrom2": 58.5, "formula": "Al63N64Ni24Zr24", "electron_barrier_eV": 2.39, "hole_barrier_eV": 3.22, "interface_energy_J_per_m2": 1.79, "rough_electron_barrier_at_the_opposite_face_eV": 2.53, "k_mesh": [4, 4, 1], "largest_force_eV_per_angstrom": 0.047, "relaxation_settled": true, "thickest_mixed_layer_angstrom": 0.2, "contact_atoms": 48, "contact_atoms_over_3.6_angstrom_from_the_semiconductors": 29, "structure_from_the_learned_potential": {"lattice_angstrom": [[-1.553, 8.069, 0.0], [-6.212, -5.38, 0.0], [-1.551, 0.911, 36.467]], "species": ["Zr", "Zr", "Zr", "Zr", "Ni", "Ni", "Ni", "Ni", "Zr", "Zr", "Zr", "Ni", "Zr", "Ni", "N", "N", "N", "N", "N", "N", "N", "Al", "Al", "Al", "Al", "Al", "Al", "Al", "N", "N", "N", "N", "N", "N", "N", "Al", "Al", "Al", "Al", "Al", "Al", "Al", "N", "N", "N", "N", "N", "N", "N", "Al", "Al", "Al", "Al", "Al", "Al", "Al", "N", "N", "N", "N", "N", "N", "N", "Al", "Al", "Al", "Al", "Al", "Al", "Al", "N", "N", "N", "N", "N", "N", "N", "Al", "Al", "Al", "Al", "Al", "Al", "Al", "N", "N", "N", "N", "N", "N", "N", "Al", "Al", "Al", "Al", "Al", "Al", "Al", "N", "N", "N", "N", "N", "N", "N", "Al", "Al", "Al", "Al", "Al", "Al", "Al", "N", "N", "N", "N", "N", "N", "N", "Al", "Al", "Al", "Al", "Al", "Al", "Al", "N", "N", "N", "N", "N", "N", "N", "Al", "Al", "Al", "Al", "Al", "Al", "Al", "Ni", "N", "Ni", "Zr", "Zr", "Zr", "Ni", "Zr", "Ni", "Ni", "Ni", "Zr", "Zr", "Zr", "Zr", "Ni", "Ni", "Ni", "Ni", "Zr", "Zr", "Zr", "Zr", "Ni", "Ni", "Ni", "Ni", "Zr", "Zr", "Zr", "Zr", "Ni", "Ni", "Ni", "Ni"], "cartesian_positions_angstrom": [[-3.072, 2.264, -14.803], [-2.278, -1.93, -14.724], [-5.461, -0.454, -14.593], [-6.249, 3.752, -14.436], [-1.233, 0.455, -13.991], [-1.805, 4.484, -13.884], [-5.212, 1.831, -13.141], [-4.15, -2.273, -12.786], [-0.654, 2.578, -12.454], [-3.332, 0.146, -12.376], [-1.567, 6.819, -12.339], [-5.963, -0.414, -12.147], [-3.705, 3.978, -12.074], [-6.324, 3.675, -11.677], [-1.548, 2.676, -10.383], [-3.124, 5.35, -10.358], [-7.749, 2.639, -10.361], [-4.597, 2.807, -10.259], [-6.228, 0.04, -10.247], [-4.7, -2.761, -10.251], [-3.108, 0.013, -10.264], [-4.694, -0.928, -9.723], [-1.538, 4.482, -9.705], [-1.569, -0.921, -9.687], [-6.138, 1.814, -9.677], [-3.096, 1.817, -9.666], [-6.248, -3.634, -9.632], [-4.694, 4.547, -9.533], [-4.661, -0.91, -7.813], [-1.559, 4.473, -7.807], [-1.544, -0.908, -7.808], [-6.198, 1.808, -7.792], [-3.103, 1.796, -7.787], [-6.231, -3.601, -7.77], [-4.659, 4.504, -7.701], [-6.208, -0.001, -7.199], [-3.11, -0.009, -7.192], [-7.761, 2.676, -7.165], [-1.562, 2.692, -7.159], [-4.653, 2.688, -7.152], [-4.68, -2.679, -7.148], [-3.087, 5.383, -7.148], [-4.667, -2.688, -5.271], [-6.212, -0.001, -5.3], [-3.105, -0.004, -5.298], [-4.658, 2.686, -5.273], [-0.0, -0.004, -5.283], [-1.556, 2.691, -5.279], [-3.098, 5.382, -5.272], [-6.216, -3.589, -4.67], [-1.548, 4.484, -4.671], [-4.66, -0.893, -4.676], [-6.212, 1.788, -4.675], [-1.554, -0.896, -4.671], [-3.106, 1.788, -4.673], [-4.659, 4.484, -4.675], [-6.212, -3.586, -2.781], [-1.553, 4.483, -2.781], [-4.659, -0.897, -2.781], [-6.212, 1.793, -2.781], [-1.553, -0.897, -2.781], [-3.106, 1.793, -2.781], [-4.659, 4.483, -2.781], [-4.659, -2.69, -2.193], [-6.212, 0.0, -2.193], [-3.106, 0.0, -2.193], [-4.659, 2.69, -2.193], [0.0, 0.0, -2.193], [-1.553, 2.69, -2.193], [-3.106, 5.38, -2.193], [-4.659, -2.69, -0.294], [-6.212, 0.0, -0.294], [-3.106, 0.0, -0.294], [-4.659, 2.69, -0.294], [0.0, 0.0, -0.294], [-1.553, 2.69, -0.294], [-3.106, 5.38, -0.294], [-6.212, -3.586, 0.294], [-1.553, 4.483, 0.294], [-4.659, -0.897, 0.294], [-6.212, 1.793, 0.294], [-1.553, -0.897, 0.294], [-3.106, 1.793, 0.294], [-4.659, 4.483, 0.294], [-6.212, -3.586, 2.193], [-1.553, 4.483, 2.193], [-4.659, -0.897, 2.193], [-6.212, 1.793, 2.193], [-1.553, -0.897, 2.193], [-3.106, 1.793, 2.193], [-4.659, 4.483, 2.193], [-4.659, -2.69, 2.781], [-6.212, 0.0, 2.781], [-3.106, 0.0, 2.781], [-4.659, 2.69, 2.781], [0.0, 0.0, 2.781], [-1.553, 2.69, 2.781], [-3.106, 5.38, 2.781], [-4.664, -2.692, 4.689], [-6.215, 0.003, 4.695], [-3.1, -0.002, 4.696], [-4.664, 2.69, 4.698], [0.001, -0.002, 4.688], [-1.549, 2.691, 4.692], [-3.104, 5.382, 4.687], [-6.213, -3.595, 5.262], [-1.557, 4.485, 5.264], [-4.662, -0.897, 5.249], [-6.22, 1.794, 5.27], [-1.542, -0.899, 5.265], [-3.104, 1.797, 5.25], [-4.657, 4.492, 5.252], [-3.107, 1.803, 7.164], [-4.659, -0.899, 7.159], [-4.655, 4.503, 7.163], [-1.561, 4.486, 7.186], [-6.216, -3.607, 7.184], [-1.53, -0.897, 7.191], [-6.222, 1.792, 7.213], [-4.658, 2.715, 7.692], [-3.096, 0.001, 7.683], [-1.548, 2.691, 7.728], [-4.668, -2.694, 7.716], [-6.21, -0.021, 7.731], [-3.111, 5.386, 7.766], [-1.555, 8.07, 7.799], [-4.667, 2.742, 9.603], [-3.082, 0.03, 9.584], [-4.691, -2.687, 9.619], [-1.555, 2.689, 9.645], [-6.182, -0.052, 9.666], [-3.142, 5.4, 9.711], [-7.743, 2.686, 9.831], [-3.138, 1.817, 10.128], [-6.117, 1.734, 10.186], [-4.575, -0.911, 10.182], [-1.59, 4.487, 10.273], [-6.222, -3.524, 10.31], [-4.726, 4.533, 10.296], [-1.607, -0.883, 10.349], [-4.537, 2.808, 11.936], [-6.326, -3.445, 12.267], [-3.226, -0.739, 12.31], [-7.314, 2.558, 12.622], [-6.205, -1.25, 12.72], [-3.145, 5.249, 12.834], [-4.229, -3.193, 12.852], [-2.234, 1.692, 12.995], [-5.028, 0.902, 13.237], [-1.285, -0.49, 14.414], [-1.828, 3.679, 14.602], [-4.651, 3.115, 14.703], [-3.813, -0.982, 14.772], [-6.087, -3.514, 15.121], [-6.97, 0.609, 15.225], [-3.434, 5.389, 15.609], [-2.626, 1.406, 15.582], [-6.521, 2.733, 16.722], [-5.853, -1.336, 16.646], [-2.316, 3.522, 17.146], [-1.487, -0.471, 17.075], [-3.854, -3.033, 17.454], [-4.626, 0.993, 17.476], [-7.327, 0.5, 17.881], [-6.55, -3.574, 17.818], [-4.254, 3.163, 19.029], [-3.488, -0.874, 18.992], [-6.159, -1.408, 19.313], [-6.951, 2.666, 19.384], [-3.125, 5.531, 19.736], [-2.32, 1.381, 19.768], [-4.949, 0.911, 20.198], [-4.264, -3.092, 20.109], [-2.001, 3.572, 21.192], [-1.148, -0.392, 21.4]]}, "structure_relaxed_in_r2scan": {"lattice_angstrom": [[-1.553, 8.069, 0.0], [-6.212, -5.38, 0.0], [-1.594, 0.828, 36.508]], "species": ["Zr", "Zr", "Zr", "Zr", "Ni", "Ni", "Ni", "Ni", "Zr", "Zr", "Zr", "Ni", "Zr", "Ni", "N", "N", "N", "N", "N", "N", "N", "Al", "Al", "Al", "Al", "Al", "Al", "Al", "N", "N", "N", "N", "N", "N", "N", "Al", "Al", "Al", "Al", "Al", "Al", "Al", "N", "N", "N", "N", "N", "N", "N", "Al", "Al", "Al", "Al", "Al", "Al", "Al", "N", "N", "N", "N", "N", "N", "N", "Al", "Al", "Al", "Al", "Al", "Al", "Al", "N", "N", "N", "N", "N", "N", "N", "Al", "Al", "Al", "Al", "Al", "Al", "Al", "N", "N", "N", "N", "N", "N", "N", "Al", "Al", "Al", "Al", "Al", "Al", "Al", "N", "N", "N", "N", "N", "N", "N", "Al", "Al", "Al", "Al", "Al", "Al", "Al", "N", "N", "N", "N", "N", "N", "N", "Al", "Al", "Al", "Al", "Al", "Al", "Al", "N", "N", "N", "N", "N", "N", "N", "Al", "Al", "Al", "Al", "Al", "Al", "Al", "Ni", "N", "Ni", "Zr", "Zr", "Zr", "Ni", "Zr", "Ni", "Ni", "Ni", "Zr", "Zr", "Zr", "Zr", "Ni", "Ni", "Ni", "Ni", "Zr", "Zr", "Zr", "Zr", "Ni", "Ni", "Ni", "Ni", "Zr", "Zr", "Zr", "Zr", "Ni", "Ni", "Ni", "Ni"], "cartesian_positions_angstrom": [[-3.073, 2.362, -14.79], [-2.272, -1.828, -14.764], [-5.513, -0.342, -14.596], [-6.298, 3.822, -14.487], [-1.274, 0.554, -14.047], [-1.859, 4.603, -13.891], [-5.205, 1.956, -13.141], [-4.203, -2.188, -12.95], [-0.717, 2.685, -12.442], [-3.387, 0.173, -12.372], [-1.573, 6.943, -12.406], [-5.999, -0.32, -12.106], [-3.818, 4.168, -12.114], [-6.386, 3.838, -11.707], [-1.538, 2.687, -10.344], [-3.139, 5.354, -10.313], [-7.74, 2.654, -10.352], [-4.608, 2.81, -10.217], [-6.216, 0.028, -10.182], [-4.691, -2.764, -10.148], [-3.113, 0.023, -10.265], [-4.686, -0.936, -9.712], [-1.549, 4.488, -9.706], [-1.565, -0.91, -9.708], [-6.138, 1.82, -9.69], [-3.101, 1.838, -9.686], [-6.249, -3.622, -9.621], [-4.69, 4.528, -9.502], [-4.654, -0.907, -7.779], [-1.562, 4.474, -7.781], [-1.543, -0.904, -7.799], [-6.202, 1.81, -7.772], [-3.1, 1.793, -7.775], [-6.238, -3.603, -7.738], [-4.652, 4.5, -7.659], [-6.208, 0.001, -7.212], [-3.105, -0.006, -7.198], [-7.763, 2.676, -7.168], [-1.566, 2.692, -7.161], [-4.651, 2.682, -7.159], [-4.68, -2.682, -7.157], [-3.084, 5.388, -7.15], [-4.669, -2.69, -5.26], [-6.211, -0.001, -5.291], [-3.102, -0.003, -5.285], [-4.656, 2.683, -5.262], [-0.0, -0.006, -5.27], [-1.557, 2.691, -5.265], [-3.096, 5.386, -5.258], [-6.216, -3.589, -4.679], [-1.546, 4.485, -4.679], [-4.66, -0.894, -4.688], [-6.211, 1.787, -4.683], [-1.553, -0.894, -4.676], [-3.106, 1.788, -4.68], [-4.659, 4.484, -4.687], [-6.212, -3.586, -2.781], [-1.553, 4.483, -2.781], [-4.659, -0.897, -2.781], [-6.212, 1.793, -2.781], [-1.553, -0.897, -2.781], [-3.106, 1.793, -2.781], [-4.659, 4.483, -2.781], [-4.659, -2.69, -2.193], [-6.212, 0.0, -2.193], [-3.106, 0.0, -2.193], [-4.659, 2.69, -2.193], [0.0, 0.0, -2.193], [-1.553, 2.69, -2.193], [-3.106, 5.38, -2.193], [-4.659, -2.69, -0.294], [-6.212, 0.0, -0.294], [-3.106, 0.0, -0.294], [-4.659, 2.69, -0.294], [0.0, 0.0, -0.294], [-1.553, 2.69, -0.294], [-3.106, 5.38, -0.294], [-6.212, -3.586, 0.294], [-1.553, 4.483, 0.294], [-4.659, -0.897, 0.294], [-6.212, 1.793, 0.294], [-1.553, -0.897, 0.294], [-3.106, 1.793, 0.294], [-4.659, 4.483, 0.294], [-6.212, -3.586, 2.193], [-1.553, 4.483, 2.193], [-4.659, -0.897, 2.193], [-6.212, 1.793, 2.193], [-1.553, -0.897, 2.193], [-3.106, 1.793, 2.193], [-4.659, 4.483, 2.193], [-4.659, -2.69, 2.781], [-6.212, 0.0, 2.781], [-3.106, 0.0, 2.781], [-4.659, 2.69, 2.781], [0.0, 0.0, 2.781], [-1.553, 2.69, 2.781], [-3.106, 5.38, 2.781], [-4.663, -2.694, 4.679], [-6.212, -0.001, 4.684], [-3.101, -0.005, 4.684], [-4.664, 2.686, 4.685], [0.004, -0.004, 4.679], [-1.547, 2.687, 4.682], [-3.102, 5.378, 4.68], [-6.211, -3.598, 5.278], [-1.552, 4.48, 5.275], [-4.659, -0.901, 5.264], [-6.219, 1.788, 5.283], [-1.541, -0.899, 5.275], [-3.103, 1.793, 5.259], [-4.658, 4.486, 5.262], [-3.104, 1.798, 7.151], [-4.654, -0.905, 7.16], [-4.66, 4.491, 7.155], [-1.552, 4.479, 7.18], [-6.213, -3.609, 7.186], [-1.531, -0.895, 7.179], [-6.223, 1.78, 7.2], [-4.659, 2.698, 7.722], [-3.094, 0.002, 7.721], [-1.551, 2.684, 7.762], [-4.664, -2.698, 7.756], [-6.202, -0.026, 7.775], [-3.111, 5.382, 7.764], [-1.55, 8.062, 7.833], [-4.671, 2.714, 9.603], [-3.079, 0.039, 9.598], [-4.684, -2.691, 9.647], [-1.56, 2.693, 9.657], [-6.178, -0.056, 9.698], [-3.139, 5.401, 9.663], [-7.74, 2.689, 9.815], [-3.14, 1.822, 10.215], [-6.121, 1.733, 10.264], [-4.556, -0.91, 10.245], [-1.614, 4.495, 10.302], [-6.228, -3.528, 10.332], [-4.701, 4.512, 10.298], [-1.596, -0.894, 10.369], [-4.485, 2.936, 12.114], [-6.341, -3.411, 12.288], [-3.216, -0.677, 12.383], [-7.333, 2.576, 12.68], [-6.237, -1.23, 12.776], [-3.203, 5.33, 12.94], [-4.282, -3.159, 12.942], [-2.253, 1.73, 13.065], [-5.078, 0.966, 13.276], [-1.312, -0.424, 14.503], [-1.84, 3.728, 14.668], [-4.635, 3.147, 14.765], [-3.856, -0.919, 14.826], [-6.097, -3.467, 15.193], [-6.983, 0.669, 15.253], [-3.449, 5.447, 15.658], [-2.614, 1.459, 15.68], [-6.525, 2.774, 16.76], [-5.868, -1.295, 16.687], [-2.304, 3.575, 17.209], [-1.484, -0.458, 17.161], [-3.873, -2.989, 17.502], [-4.632, 1.023, 17.503], [-7.331, 0.533, 17.914], [-6.554, -3.536, 17.875], [-4.271, 3.191, 19.054], [-3.508, -0.848, 19.016], [-6.168, -1.363, 19.378], [-6.939, 2.673, 19.432], [-3.166, 5.538, 19.773], [-2.361, 1.412, 19.781], [-4.984, 0.942, 20.218], [-4.305, -3.071, 20.135], [-2.054, 3.604, 21.227], [-1.2, -0.376, 21.373]]}}], "notes_on_the_results": {"notes": ["the search could add or remove atoms at the chemical potentials given, as if from a reservoir, and the interface energy includes what that gained; had the two crystals been their only source, with pure elements left over, the same cells would give 1.92 J/m², or less if those elements reacted in turn"]}, "run_times": ["structure search with the learned potential PET-MAD, 4 runs (175 to 214 atoms): 629 to 933 s each on 16 vCPUs (AMD EPYC, Intel Xeon).", "r²SCAN relaxation in our DFT code, 4 runs (175 to 214 atoms): 160 to 601 s each on 16 vCPUs (AMD EPYC).", "r²SCAN single point in our DFT code (191 atoms): 728 s on 16 vCPUs (AMD EPYC).", "r²SCAN single point in our DFT code, 3 runs (175 to 214 atoms): 160 to 276 s each on 16 vCPUs (AMD EPYC, Intel Xeon)."]}